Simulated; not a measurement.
{"formula": "SrPd4Zn8", "space_group": "I4/mmm", "property": "Bader charges", "method": {"name": "r²SCAN, with Bader's analysis of the density", "program": "our DFT code", "known_error": "In our tests on over 100 crystals, our DFT code's and VASP's mean charges of an element differed by 0.01 e in the median, and by about 0.3 e at most, in perchlorates, where our DFT code's match a calculation with all the electrons."}, "notes": ["A Bader charge is not an oxidation state: in a salt it's usually smaller, and in an alloy it also counts how the atoms share the space.", "Our own script averages the atoms' charges, and gives any maximum of the density on a bond between two like atoms of a non-metal or metalloid to those atoms.", "Electrons between the atoms, as in an electride, count as an atom's unless the density has a maximum there."], "structure": {"cell": {"a": 8.784, "c": 5.458}, "sites": [["Sr", "2a", 0, 0, 0], ["Pd", "8f", 0.25, 0.25, 0.25], ["Zn", "8i", 0.3501, 0, 0], ["Zn", "8j", 0.2718, 0.5, 0]], "relaxed_in": "r²SCAN", "starting_structure": "a calculated one from the Alexandria database"}, "values": {"mean_charges_e": {"Sr": 1.37, "Pd": -0.69, "Zn": 0.17}, "mean_basin_volumes_Å3": {"Sr": 17.5, "Pd": 18.8, "Zn": 14.7}}, "ground_state": {"method": "r²SCAN", "program": "our DFT code", "energy_above_hull_meV_per_atom": 52, "magnetic_order": "none"}, "run_times": {"this_property": ["Our DFT code, r²SCAN single point with Bader charges (13 atoms, 384 k-points): 33 s on 4 vCPUs (AMD EPYC)."]}}